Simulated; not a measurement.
{"material": "amorphous SiO₂/largely crystalline HfO₂ with an oxide layer of 75% Y and 25% Ga", "family": "dipole layers between amorphous silica and largely crystalline hafnia", "design": {"dopant": "Ga", "codopant": "Y", "share": 75}, "added_cations_1e14_per_cm2": {"Ga": 1.81, "Y": 5.44}, "method": "Learned potentials made this structure. NEP89 quenched the two films, and PET-MAD relaxed them, and then, with every mass set to 25 u, melted the middle of the stack at 5000 K, held it at 3200 K for 4.5 ps, cooled it to 1400 K in 9 ps and then to 100 K, and relaxed it. r²SCAN at 500 eV (PAW, Γ point, dipole correction) then relaxed it for up to 12 steps, towards 0.12 eV/Å. Atoms tagged 0 stayed where the potentials put them, and those tagged 2 moved as one body. The undoped stacks' and crystalline oxides' values were calculated beforehand in the DFT code, with the same PAW files. A threshold shift is the vacuum step of a blank, which is the same stack with a layer of HfO₂, less this stack's.", "check_against_measurements": "This method missed its check: for six elements, differences between mean shifts were 0.32 V off, where 0.25 was allowed and predicting no change gives 0.44. That supports a large change's direction, and not its size. The other quantities are unchecked. No measured shift was compared for Ga. Measured with Y alone, in other stacks: −0.14 V for 0.1 nm of its oxide, and −0.22 V for 0.7 nm (Zheng et al., IEEE Transactions on Electron Devices, 2022).", "limits": "There is no silicon channel, gate metal or fixed charge, and the layer was put at the interface by hand. The potentials have no explicit long-range electrostatics. PET-MAD's energies favour large dipoles more than r²SCAN's do, so it probably exaggerates differences between layers. The slab's free faces can set its gap. The melt's height is fixed by an assumed volume for each oxide, which the added thickness mostly repeats.", "note": "This is one small glass. Its step scatters from glass to glass by 0.6 to 1.2 V, depending on the layer, so only the mean of many is a prediction. A state's shares are as the DFT code divides it among the atoms, and another division would give other shares.", "zero_of_the_shifts": "The blank only adds HfO₂ to HfO₂, which should shift nothing, yet its vacuum step lies 0.26 ± 0.05 V from that of the stack with no layer, for an unknown cause. So the zero of these shifts is unsure by about that much, and those from the blank were mostly more negative than the measured ones. This layer's mean shift is negative from the blank and positive from the stack with no layer, so the calculation doesn't show which way it moves a threshold.", "threshold_shift_of_all_cells_V": {"mean": -0.229, "standard_error": 0.067, "cells": 128, "mean_from_the_stack_with_no_layer": 0.036}, "r2SCAN": {"vacuum_step_hafnia_less_silica_eV": -1.564, "slab_gap_eV": 4.388, "highest_filled_state_shares": {"O": 0.95, "Si": 0.01, "Hf": 0.02, "Y": 0.03, "Ga": 0.0}, "lowest_empty_state_shares": {"O": 0.4, "Si": 0.0, "Hf": 0.6, "Y": 0.0, "Ga": 0.0}, "threshold_shift_V": 0.136, "largest_force_left_eV_per_angstrom": 0.105, "dopants": {"Ga": {"effective_coordination_number": 3.85, "oxygen_bond_angstrom": 1.826, "share_of_its_oxygens_on_Si": 0.25, "share_of_its_oxygens_on_Hf": 0.5}, "Y": {"effective_coordination_number": 5.84, "oxygen_bond_angstrom": 2.293, "share_of_its_oxygens_on_Si": 0.38, "share_of_its_oxygens_on_Hf": 0.71}}, "Si_O_Si_bridges": 41, "oxygens_on_one_Si": 14, "O_O_bonds": 0}, "structure_from_the_learned_potentials": {"cell_angstrom": [10.5, 10.5, 29.0], "elements": "O Si Si Si O O O Si O O O Si Si O Si O Si Si Si O Si O O Si O O O Si Si O O O O O Si O O Si O O Si O O O O Si O O Si O O O O Si O Si O O O Si Si O O Si O O O O O O O O O O O O O O O Hf O O O Hf O O O Hf O O Hf O Hf O O O O Hf O O O Hf O O Hf O O Hf Hf Hf O O O Hf O Hf O O O O O Hf Hf Hf Hf O O O Hf Hf O O Hf O O O Hf Hf Hf O Hf O O O O Y Ga Y Ga O Y O O O Y O O O O O O Y O Y", "tags": "00111100000110111001000110100110001110100111110011010100111110001101111012212111111212121221211121122221122121122121221212122111122212221121222111111111111111111111", "positions_angstrom": [[3.377, 3.662, 6.004], [4.443, 4.417, 6.988], [7.247, 6.703, 9.1], [4.058, 9.841, 12.134], [3.732, 6.285, 13.246], [1.003, 6.109, 16.374], [4.053, 10.207, 8.452], [3.452, 9.07, 7.45], [10.32, 10.194, 5.817], [0.429, 7.787, 7.101], [9.6, 4.135, 7.315], [5.333, 8.851, 15.015], [5.263, 0.202, 9.402], [0.727, 4.237, 5.36], [0.974, 3.389, 13.512], [3.16, 2.452, 10.464], [10.124, 6.913, 16.113], [1.226, 7.245, 8.449], [0.24, 4.218, 8.434], [10.0, 9.581, 19.251], [5.361, 7.169, 6.932], [0.87, 9.965, 8.272], [9.397, 2.346, 5.327], [0.167, 7.33, 11.285], [0.892, 1.156, 10.116], [4.699, 8.564, 6.546], [4.873, 9.805, 13.625], [9.644, 3.925, 5.728], [10.428, 0.563, 8.947], [4.064, 8.498, 15.929], [9.13, 10.45, 9.635], [4.219, 6.012, 6.865], [7.773, 5.666, 7.96], [6.551, 6.678, 5.94], [2.047, 1.52, 11.199], [1.332, 2.329, 12.362], [10.26, 3.838, 9.945], [0.819, 9.331, 6.772], [2.33, 4.086, 14.084], [2.749, 7.837, 8.287], [1.814, 3.294, 6.207], [8.249, 7.946, 9.364], [2.754, 0.307, 12.025], [5.026, 10.423, 10.981], [5.377, 3.801, 10.861], [2.704, 7.397, 12.769], [6.019, 4.172, 6.595], [0.948, 5.666, 8.545], [7.883, 9.458, 9.857], [6.654, 10.026, 8.973], [9.992, 1.498, 7.694], [9.59, 6.112, 11.12], [1.41, 1.772, 5.796], [4.49, 3.015, 9.748], [2.364, 9.515, 6.321], [7.235, 5.285, 6.45], [10.314, 4.261, 12.754], [5.386, 1.798, 9.185], [0.615, 7.846, 9.822], [9.612, 4.506, 11.303], [6.634, 4.676, 11.401], [4.112, 3.984, 8.512], [5.928, 7.349, 8.46], [10.37, 1.303, 6.113], [6.809, 5.983, 10.474], [8.086, 3.938, 11.406], [1.483, 3.366, 7.805], [7.498, 9.475, 11.413], [3.57, 8.362, 11.769], [6.227, 4.965, 12.95], [2.135, 8.305, 13.962], [8.346, 4.826, 5.334], [9.302, 7.208, 17.562], [3.245, 5.351, 21.856], [10.244, 0.1, 21.853], [8.537, 1.449, 20.016], [6.744, 7.878, 21.666], [4.877, 3.872, 19.378], [3.075, 3.818, 17.381], [5.016, 4.988, 17.659], [4.939, 6.741, 20.097], [3.45, 6.355, 18.062], [5.057, 1.39, 19.955], [10.245, 3.877, 23.241], [1.517, 6.838, 19.952], [8.493, 2.584, 23.613], [8.406, 3.976, 19.757], [1.494, 1.214, 22.135], [4.823, 9.11, 19.008], [4.994, 7.836, 23.621], [3.245, 3.876, 23.238], [1.973, 8.744, 18.104], [4.996, 1.213, 22.135], [1.894, 0.231, 15.966], [1.422, 1.501, 20.035], [9.261, 0.389, 16.981], [3.243, 2.625, 21.652], [6.514, 7.872, 19.484], [6.889, 1.35, 18.075], [1.498, 5.024, 23.672], [3.244, 0.098, 21.85], [8.494, 6.469, 22.153], [1.494, 2.583, 23.606], [4.423, 2.521, 13.885], [10.391, 3.26, 19.689], [8.495, 10.28, 23.669], [10.245, 5.353, 21.86], [5.188, 0.346, 17.807], [10.244, 9.133, 23.248], [3.29, 7.854, 19.435], [10.338, 5.235, 18.815], [4.995, 2.582, 23.607], [10.237, 2.629, 21.654], [8.312, 5.348, 18.24], [4.995, 5.022, 23.671], [2.071, 8.806, 15.859], [10.236, 7.88, 21.667], [8.492, 7.837, 23.628], [7.357, 9.26, 18.328], [6.743, 2.626, 21.653], [0.139, 2.52, 17.893], [8.494, 1.216, 22.138], [1.77, 5.237, 18.058], [4.997, 6.465, 22.149], [6.746, 3.876, 23.241], [3.221, 1.081, 18.125], [6.118, 9.993, 15.965], [0.479, 2.623, 14.841], [4.337, 4.532, 13.832], [3.245, 9.132, 23.244], [6.747, 5.352, 21.858], [1.496, 10.279, 23.666], [10.215, 7.678, 19.442], [4.994, 10.278, 23.667], [1.492, 7.837, 23.62], [8.496, 5.024, 23.673], [6.722, 2.763, 19.503], [3.262, 2.555, 19.5], [6.745, 9.131, 23.247], [8.943, 4.736, 16.473], [1.495, 6.466, 22.15], [6.746, 0.098, 21.853], [3.242, 7.876, 21.664], [8.395, 6.883, 19.97], [6.792, 3.989, 17.789], [9.25, 2.504, 16.082], [8.468, 0.204, 18.655], [2.884, 2.2, 15.685], [8.691, 9.424, 12.728], [4.866, 1.631, 16.293], [8.23, 9.022, 15.996], [6.462, 7.733, 14.821], [8.219, 10.3, 14.181], [5.154, 4.934, 15.61], [6.158, 1.394, 14.546], [1.484, 6.689, 11.974], [8.985, 6.839, 14.973], [7.528, 3.011, 14.839], [6.514, 6.5, 17.973], [10.12, 8.538, 12.19], [1.817, 4.03, 19.723], [7.388, 5.29, 14.896], [0.06, 8.493, 15.906], [0.994, 0.357, 18.11]]}, "structure_after_r2SCAN": {"cell_angstrom": [10.5, 10.5, 29.0], "elements": "O Si Si Si O O O Si O O O Si Si O Si O Si Si Si O Si O O Si O O O Si Si O O O O O Si O O Si O O Si O O O O Si O O Si O O O O Si O Si O O O Si Si O O Si O O O O O O O O O O O O O O O Hf O O O Hf O O O Hf O O Hf O Hf O O O O Hf O O O Hf O O Hf O O Hf Hf Hf O O O Hf O Hf O O O O O Hf Hf Hf Hf O O O Hf Hf O O Hf O O O Hf Hf Hf O Hf O O O O Y Ga Y Ga O Y O O O Y O O O O O O Y O Y", "tags": "00111100000110111001000110100110001110100111110011010100111110001101111012212111111212121221211121122221122121122121221212122111122212221121222111111111111111111111", "positions_angstrom": [[3.377, 3.662, 6.004], [4.443, 4.417, 6.988], [7.249, 6.707, 9.085], [3.985, 9.788, 11.999], [3.763, 6.162, 12.843], [0.911, 6.138, 16.145], [4.053, 10.207, 8.452], [3.452, 9.07, 7.45], [10.32, 10.194, 5.817], [0.429, 7.787, 7.101], [9.6, 4.135, 7.315], [5.23, 8.78, 14.868], [5.286, 0.205, 9.356], [0.727, 4.237, 5.36], [0.938, 3.43, 13.427], [3.183, 2.382, 10.378], [10.029, 6.923, 15.854], [1.226, 7.245, 8.449], [0.24, 4.218, 8.434], [9.882, 9.507, 19.004], [5.361, 7.169, 6.932], [0.87, 9.965, 8.272], [9.397, 2.346, 5.327], [0.099, 7.294, 11.21], [0.861, 1.175, 10.112], [4.699, 8.564, 6.546], [4.771, 9.702, 13.485], [9.644, 3.925, 5.728], [10.428, 0.563, 8.947], [3.976, 8.418, 15.794], [9.131, 10.444, 9.64], [4.219, 6.012, 6.865], [7.773, 5.666, 7.96], [6.551, 6.678, 5.94], [2.052, 1.52, 11.143], [1.415, 2.43, 12.275], [10.266, 3.803, 9.926], [0.819, 9.331, 6.772], [2.264, 4.148, 14.042], [2.749, 7.837, 8.287], [1.814, 3.294, 6.207], [8.265, 7.944, 9.31], [2.692, 0.27, 11.956], [5.008, 10.432, 10.93], [5.353, 3.774, 10.835], [2.698, 7.293, 12.52], [6.019, 4.172, 6.595], [0.948, 5.666, 8.545], [7.882, 9.447, 9.803], [6.667, 10.025, 8.909], [9.992, 1.498, 7.694], [9.514, 6.089, 11.017], [1.41, 1.772, 5.796], [4.505, 2.985, 9.703], [2.364, 9.515, 6.321], [7.235, 5.285, 6.45], [10.245, 4.261, 12.691], [5.432, 1.798, 9.134], [0.56, 7.875, 9.781], [9.564, 4.489, 11.231], [6.611, 4.665, 11.332], [4.112, 3.984, 8.512], [5.928, 7.349, 8.46], [10.37, 1.303, 6.113], [6.781, 5.997, 10.452], [8.047, 3.905, 11.29], [1.483, 3.366, 7.805], [7.447, 9.422, 11.344], [3.484, 8.34, 11.534], [6.217, 4.941, 12.87], [2.171, 8.138, 13.776], [8.346, 4.826, 5.334], [9.185, 7.157, 17.296], [3.087, 5.287, 21.592], [10.086, 0.036, 21.588], [8.419, 1.389, 19.77], [6.586, 7.814, 21.401], [4.733, 3.797, 19.167], [2.951, 3.748, 17.188], [4.868, 4.942, 17.466], [4.792, 6.658, 19.824], [3.283, 6.289, 17.823], [4.891, 1.315, 19.682], [10.087, 3.813, 22.977], [1.374, 6.782, 19.695], [8.335, 2.519, 23.348], [8.266, 3.902, 19.511], [1.337, 1.149, 21.871], [4.7, 9.034, 18.758], [4.836, 7.771, 23.357], [3.087, 3.811, 22.974], [1.852, 8.695, 17.851], [4.838, 1.148, 21.871], [1.818, 0.141, 15.703], [1.263, 1.433, 19.773], [9.146, 0.337, 16.777], [3.085, 2.56, 21.388], [6.37, 7.796, 19.223], [6.76, 1.264, 17.861], [1.34, 4.959, 23.408], [3.087, 0.033, 21.585], [8.337, 6.405, 21.888], [1.336, 2.519, 23.342], [4.314, 2.465, 13.663], [10.246, 3.192, 19.435], [8.337, 10.216, 23.405], [10.088, 5.289, 21.596], [5.024, 0.307, 17.603], [10.086, 9.068, 22.984], [3.147, 7.793, 19.177], [10.195, 5.189, 18.587], [4.837, 2.518, 23.343], [10.079, 2.564, 21.39], [8.184, 5.278, 18.008], [4.837, 4.958, 23.407], [1.98, 8.721, 15.642], [10.078, 7.815, 21.402], [8.334, 7.772, 23.363], [7.274, 9.165, 18.108], [6.585, 2.562, 21.389], [0.045, 2.487, 17.633], [8.336, 1.152, 21.874], [1.616, 5.161, 17.808], [4.839, 6.4, 21.885], [6.588, 3.811, 22.976], [3.054, 1.04, 17.86], [5.989, 9.944, 15.797], [0.434, 2.575, 14.693], [4.272, 4.462, 13.65], [3.087, 9.067, 22.98], [6.589, 5.287, 21.593], [1.338, 10.214, 23.402], [10.073, 7.607, 19.198], [4.836, 10.214, 23.403], [1.334, 7.772, 23.355], [8.339, 4.96, 23.409], [6.573, 2.705, 19.247], [3.095, 2.511, 19.239], [6.587, 9.066, 22.983], [8.83, 4.612, 16.279], [1.337, 6.401, 21.885], [6.588, 0.034, 21.588], [3.084, 7.812, 21.4], [8.247, 6.807, 19.712], [6.638, 3.935, 17.566], [9.138, 2.409, 15.836], [8.34, 0.132, 18.438], [2.779, 2.13, 15.498], [8.628, 9.363, 12.661], [4.768, 1.604, 16.095], [8.089, 8.966, 15.839], [6.384, 7.687, 14.681], [8.113, 10.294, 14.061], [5.023, 4.895, 15.433], [6.048, 1.33, 14.349], [1.425, 6.589, 11.813], [8.895, 6.762, 14.732], [7.403, 2.934, 14.636], [6.391, 6.441, 17.703], [10.061, 8.462, 12.166], [1.663, 3.984, 19.493], [7.275, 5.239, 14.783], [-0.06, 8.501, 15.638], [0.842, 0.29, 17.834]]}, "run_times": ["melt and quench of 2 cells with the learned potential PET-MAD, 64 runs (164 atoms): 2,831 to 5,038 s each on 4 vCPUs (AMD EPYC, Intel Xeon).", "r²SCAN relaxation, 128 runs (164 atoms): 103 to 878 s each on 16 vCPUs (AMD EPYC, Intel Xeon).", "HSE06 single point, 4 runs (164 atoms): 434 to 702 s each on 16 vCPUs (AMD EPYC, Intel Xeon)."]}